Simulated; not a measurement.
{"formula": "Na4ScIn3Si8O24", "space_group": "C2", "property": "relaxed structure and formation energy", "method": {"name": "r²SCAN", "program": "dft", "known_error": "On oxides and halides in our tests, it missed measured formation enthalpies by 0.07 eV per atom and volumes by 1% on average. Its competing phases and elements may have used any of our builds. Put on one zero, their energies agreed within 0.13 meV per atom in nine of ten, but about one magnetic run in fifty ended in another state."}, "notes": ["A learned potential took the relaxation's first steps, and DFT finished it. No distortion of lower symmetry was looked for, except any that an order of spins or orbitals brings, so the crystal may be unstable against one.", "The hull is built from a list of measured and predicted phases of these elements, in the same method. Most of those were relaxed by a learned potential and then loosely by DFT, which in a few left the potential's cell as it was.", "In our tests the cohesive energies of 22 transition metals missed by 0.4 eV per atom on average, and a compound carries its elements' errors in proportion.", "A label such as Na1 counts that element's sites, in the structure's order.", "Our list of phases has no other structure of this formula, so none was compared.", "The relaxed crystal is itself among the listed phases, one from the Materials Project.", "The gap in r²SCAN is typically 20 to 30% too narrow, by our tests."], "caution": "Some of these results are doubtful; see the notes after them.", "structure": {"cell": {"a": 12.251, "b": 9.114, "c": 9.917, "beta": 123.16}, "sites": [["Na", "2a", 0, -0.0024, 0], ["Na", "2b", 0, 0.5, 0.5], ["Na", "4c", 0.251, 0.8947, 0.7529], ["Sc", "2a", 0, 0.5905, 0], ["In", "2b", 0, 0.0923, 0.5], ["In", "4c", 0.2488, 0.8013, 0.249], ["Si", "4c", 0.0012, 0.2841, 0.7935], ["Si", "4c", -0.0005, 0.7836, 0.2912], ["Si", "4c", 0.2499, 0.1118, 0.4575], ["Si", "4c", 0.2489, 0.6095, 0.9578], ["O", "4c", 0.0301, 0.4431, 0.1681], ["O", "4c", 0.036, 0.9435, 0.6794], ["O", "4c", 0.0471, 0.7745, 0.1669], ["O", "4c", 0.0484, 0.279, 0.6684], ["O", "4c", 0.1149, 0.2062, 0.9634], ["O", "4c", 0.1142, 0.7091, 0.4635], ["O", "4c", 0.136, 0.189, 0.2865], ["O", "4c", 0.136, 0.6854, 0.7852], ["O", "4c", 0.1976, 0.6163, 0.0785], ["O", "4c", 0.2019, 0.1166, 0.582], ["O", "4c", 0.2153, 0.4522, 0.5731], ["O", "4c", 0.2152, 0.9497, 0.0708]], "relaxed_in": "r²SCAN", "before_relaxation": {"source": "a calculated one from the Materials Project", "space_group": "C2", "cell": {"a": 12.405, "b": 9.235, "c": 10.053, "beta": 123.29}, "sites": [["Na", "2a", 0, 0, 0], ["Na", "2b", 0, 0.5008, 0.5], ["Na", "4c", 0.2493, 0.8947, 0.7499], ["Sc", "2a", 0, 0.5887, 0], ["In", "2b", 0, 0.0917, 0.5], ["In", "4c", 0.2486, 0.8031, 0.2487], ["Si", "4c", 0.0021, 0.2849, 0.7942], ["Si", "4c", 0.0018, 0.7836, 0.2924], ["Si", "4c", 0.2481, 0.1121, 0.4563], ["Si", "4c", 0.2475, 0.6119, 0.9569], ["O", "4c", 0.0302, 0.4431, 0.1681], ["O", "4c", 0.0339, 0.9422, 0.6773], ["O", "4c", 0.0478, 0.7742, 0.1669], ["O", "4c", 0.0488, 0.2788, 0.6689], ["O", "4c", 0.1162, 0.2083, 0.9643], ["O", "4c", 0.1159, 0.7084, 0.4643], ["O", "4c", 0.1342, 0.1887, 0.2853], ["O", "4c", 0.1343, 0.6874, 0.7852], ["O", "4c", 0.1964, 0.6173, 0.0777], ["O", "4c", 0.2012, 0.1177, 0.5816], ["O", "4c", 0.2162, 0.4533, 0.5729], ["O", "4c", 0.2162, 0.9535, 0.0727]]}}, "values": {"formation_energy_eV_per_atom": -2.768, "energy_above_hull_meV_per_atom": 0, "cohesive_energy_eV_per_atom": 5.79, "band_gap_eV": 4.83, "density_g_per_cm3": 3.91, "volume_Å3_per_atom": 11.59, "magnetic_order": "none", "dimensions_of_bonding": 3, "is_polar": true, "nearest_neighbours_Å": {"Si–O": 1.59, "Sc–O": 2.01, "In–O": 2.08, "Na–O": 2.36}, "neighbours": {"Na1, Na2 and Na3": "8 O (6 at 2.36 to 2.51 and 2 at 2.91 to 2.95 Å) [more O from 3.45 Å]", "Sc": "6 O (2 at 2.01, 2 at 2.11 and 2 at 2.20 Å) [ScO₆ octahedron, angles 81 to 97°]", "In1 and In2": "6 O at 2.08 to 2.23 Å [InO₆ octahedron, angles 80 to 99°]", "Si1, Si2, Si3 and Si4": "4 O at 1.59 to 1.66 Å [SiO₄ tetrahedron, angles 105 to 116°]", "O1": "1 Si at 1.60 Å, 1 Sc at 2.01 Å (Si–O–Sc 148°) and 1 Na at 2.39 Å", "O2, O11 and O12": "1 Si at 1.59 Å, 1 In at 2.08 to 2.09 Å (Si–O–In 143 to 144°) and 1 Na at 2.36 to 2.37 Å", "O3 and O9": "1 Si at 1.63 Å, 1 In at 2.15 to 2.22 Å, 1 Sc at 2.11 to 2.20 Å and 1 Na at 2.47 to 2.48 Å", "O4 and O10": "1 Si at 1.63 Å, 2 In at 2.15 to 2.23 Å and 1 Na at 2.47 to 2.49 Å", "O5, O6, O7 and O8": "2 Si at 1.65 to 1.66 Å (139 to 141° apart) and 2 Na (1 at 2.49 to 2.51 and 1 at 2.91 to 2.95 Å)"}, "shortest_distances_of_other_pairs_Å": {"Na–Si": 3.03, "Si–Si": 3.11, "Na–Sc": 3.21, "Na–In": 3.22, "Sc–In": 3.29, "Sc–Si": 3.3, "In–In": 3.3, "In–Si": 3.31}, "lowest_mixture_of_other_formulas": [{"formula": "NaInSi2O6", "space_group": "C2/c", "share_of_atoms": 0.667, "formation_energy_eV_per_atom": -2.638, "structure_is_from": "the Materials Project"}, {"formula": "Na4Sc3InSi8O24", "space_group": "P2", "share_of_atoms": 0.333, "formation_energy_eV_per_atom": -3.029, "structure_is_from": "the Materials Project"}], "energy_above_that_mixture_meV_per_atom": 0}, "notes_on_the_results": {"notes": ["Through their 8 O, Na1 and Na3 each share edges with 2 Na, 1 Sc, 2 In and 4 Si, and corners with 4 Si. Through its 8 O, Na2 shares edges with 2 Na, 3 In and 4 Si, and corners with 4 Si. Through its 6 O, Sc shares edges with 3 Na and 2 In, and corners with 6 Si. Through its 6 O, In1 shares edges with 3 Na and 2 In, and corners with 6 Si. Through its 6 O, In2 shares edges with 3 Na, 1 Sc and 1 In, and corners with 6 Si. Through their 4 O, Si1, Si2 and Si4 each share edges with 2 Na, and corners with 2 Na, 1 Sc, 2 In and 2 Si (Si–O–Si 139 to 141°). Through its 4 O, Si3 shares edges with 2 Na, and corners with 2 Na, 3 In and 2 Si (Si–O–Si 141°).", "The formation energy is relative to bcc Na, hcp Sc (ferromagnetic in r²SCAN, unlike the real metal; the moments lower that metal by about 40 meV per Sc atom), tetragonal In, diamond Si and O₂ molecules.", "No moments survive from a start with parallel spins.", "Whether the band gap is direct is left open, since the calculated cell is nearly 2 copies of a smaller one, whose bands it folds together."]}, "run_times": {"relaxation_and_ground_state": ["The learned potential PET-MAD, first guess at the structure, which DFT may not use (40 atoms): 14 s on 4 vCPUs (AMD EPYC).", "r²SCAN single point, 2 runs (40 atoms): 31 s (3×3×3 k-mesh, spin-polarised) and 77 s (80 k-points) on 16 vCPUs (Intel Xeon).", "r²SCAN relaxation (40 atoms, 3×3×3 k-mesh, 4 steps): 24 s on 16 vCPUs (Intel Xeon).", "r²SCAN single point with band energies, 2 runs (40 atoms, 3×3×3 k-mesh): 30 s (bands at 22 k-points) and 66 s (bands at 66 k-points) on 16 vCPUs (Intel Xeon).", "Together these used 62 vCPU-minutes."]}}